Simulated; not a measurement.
{"formula": "V2WRu", "space_group": "P4/mmm", "property": "plasma frequency and Fermi velocity", "method": {"name": "r²SCAN", "program": "The DFT code and BoltzTraP2 26.3.1", "known_error": "In our tests on 28 metals, its plasma frequencies missed the measured ones by 13% in the median and were mostly too high, most of all in the magnets Fe and FeSn, at 1.7 and 2.6 times the measured."}, "notes": ["BoltzTraP2 interpolated the bands from 792 irreducible k-points. The sums over the Fermi surface are at 300 K, without spin–orbit coupling. The plasma frequency is Drude's, unscreened. All electrons are taken to have one mean free path λ, which isn't calculated. Correlations that make electrons heavier are left out."], "structure": {"cell": {"a": 4.287, "c": 3.015}, "sites": [["V", "2e", 0, 0.5, 0.5], ["W", "1a", 0, 0, 0], ["Ru", "1c", 0.5, 0.5, 0]], "relaxed_in": "r²SCAN", "starting_structure": "a calculated one from the Alexandria database"}, "values": {"plasma_frequency_eV": 4.7, "rms_fermi_velocity_1e5_m_per_s": 5.33, "resistivity_times_mean_free_path_1e-16_ohm_m2": 13.1, "lowest_plasma_frequency_eV": 4.63, "highest_plasma_frequency_eV": 4.85, "resistivity_times_mean_free_path_along_best_axis_1e-16_ohm_m2": 11.9, "resistivity_times_mean_free_path_along_worst_axis_1e-16_ohm_m2": 13.8}, "ground_state": {"method": "r²SCAN", "program": "dft", "energy_above_hull_meV_per_atom": 19, "magnetic_order": "none"}, "notes_on_the_results": {"notes": ["The plasma frequency is 4.63 eV in the ab plane and 4.85 along c, with a root mean square of 4.70. On their own k-mesh, these sums have 0.41 states per eV and atom at the Fermi level.", "The resistivity times λ is 13.8 × 10⁻¹⁶ Ω m² in the ab plane and 11.9 along c, with a harmonic mean of 13.1."]}, "run_times": {"this_property": ["r²SCAN single point with band energies, 5 runs (4 atoms, 784 k-points): from 8 s (bands at 135 k-points) to 25 s (bands at 320 k-points) on 4 vCPUs, summing to 63 s.", "BoltzTraP2, band interpolation and Boltzmann transport, 3 runs (4 atoms, 8 bands): from 10 s (135 irreducible k-points) to 14 s (792 irreducible k-points) on 4 vCPUs (AMD EPYC), summing to 36 s.", "Together these used 6.6 vCPU-minutes."]}}